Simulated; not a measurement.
{"formula": "Ta4MnRu3", "space_group": "Pmmm", "property": "magnetic ground state among collinear orders", "method": {"name": "r²SCAN", "program": "dft", "known_error": "On metals of V to Ni other than oxides and halides in our tests, it told rightly whether a magnet has a net moment or is an antiferromagnet in 82 of 96, made strong magnets' net moments 14% too large on average, and gave moments to 13 of 22 that have no magnetic order. Its competing phases and elements may have used any of our builds. Put on one zero, their energies agreed within 0.13 meV per atom in nine of ten, but about one magnetic run in fifty ended in another state."}, "notes": ["The moments are spins alone, and a site's is that within a sphere whose radius is about 0.4 of its atom's shortest bond.", "A label such as Ta3 counts that element's sites, in the structure's order.", "The values with spin–orbit coupling rest on a further run, with no atom moved and the spins started along c. All the others leave it out.", "Plain r²SCAN's moments in the antiferromagnetic metals that we tested were about right where the measured ones are large, but 1 to 2 μB too high where those are about 2 μB or less. Plain r²SCAN also gives moments, small or large, to many metals that have no magnetic order."], "caution": "Some of these results are doubtful; see the notes after them.", "values": {"magnetic_order": "antiferromagnetic", "kind_of_order_is_decided_in_this_method": false, "net_moment_μB_per_formula_unit": 0.0, "site_moments_μB": {"Ta3": [0.12, -0.12], "Mn": [1.63, -1.63], "Ru1": [0.17, -0.17]}, "with_spin_orbit": {"sizes_of_spin_moments_μB": {"Mn": 1.59, "Ru": {"from": 0.0, "to": 0.16}}}, "without_it_on_the_same_k_points": {"sizes_of_spin_moments_μB": {"Mn": 1.56, "Ru": {"from": 0.0, "to": 0.16}}}, "list_of_orders": [{"order": "parallel spins", "energy_meV_per_magnetic_atom": 0}, {"order": "the ground state's order (spins opposed in none of the Mn–Mn pairs at 3.10 Å, all at 4.47 Å and none at 8.90 Å)", "energy_meV_per_magnetic_atom": 1.0}, {"order": "spins opposed in none of the Mn–Mn pairs at 3.10 Å, all at 4.47 Å and half at 8.90 Å", "energy_meV_per_magnetic_atom": 11.1}, {"order": "spins opposed in none of the Mn–Mn pairs at 3.10 Å, all at 4.47 Å and all at 8.90 Å", "energy_meV_per_magnetic_atom": 11.1}, {"order": "spins opposed in all of the Mn–Mn pairs at 3.10 Å, none at 4.47 Å and none at 8.90 Å", "energy_meV_per_magnetic_atom": 23}]}, "structure": {"cell": {"a": 3.099, "b": 4.467, "c": 8.911}, "sites": [["Ta", "1a", 0, 0, 0], ["Ta", "1c", 0, 0, 0.5], ["Ta", "2r", 0, 0.5, 0.2358], ["Mn", "1f", 0.5, 0.5, 0], ["Ru", "1h", 0.5, 0.5, 0.5], ["Ru", "2s", 0.5, 0, 0.2579]], "relaxed_in": "r²SCAN", "starting_structure": "a calculated one from the Alexandria database"}, "ground_state": {"method": "r²SCAN", "program": "dft", "energy_above_hull_meV_per_atom": 77}, "notes_on_the_results": {"notes": ["By their coarse meshes of k-points, the list's energies can be several meV off.", "The magnetic order is undecided, since the lowest states are too close to rank with confidence. One of them has a net moment of 1.6 μB per formula unit, and the values are for another. Spins are parallel out to 3.10 Å, and opposed in all of the Mn–Mn pairs at 4.47 Å and in all at 5.44 Å. The spins form alternating (010) layers, 4.5 Å apart.", "This is the lowest state found from 16 collinear starts. The list's distances and energies, per Mn, are from rougher runs with fewer k-points, on the structure relaxed from parallel spins. With the two compared states relaxed and with the full k-points, this state lies 0.9 meV per Mn below parallel spins. The list leaves out further states, from +30 up."]}}